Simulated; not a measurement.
{"formula": "Ag2ZnSiSe4", "space_group": "I-4", "property": "Seebeck coefficient against doping and temperature", "of": {"carriers": "electrons"}, "method": {"name": "Boltzmann equation at a constant relaxation time, on r²SCAN's bands with spin–orbit coupling", "program": "The DFT code and BoltzTraP2 26.3.1"}, "notes": ["BoltzTraP2 interpolated the bands from 448 k-points that symmetry leaves distinct, and misses further points near the edges by about 2 meV.", "Each mass is that of one parabolic band with as many electrons and the same conductivity or Seebeck coefficient.", "The values without an axis are for grains of all orientations side by side.", "While one sign of carrier conducts, the coefficient depends on how the relaxation time changes with energy, and not on its length. The second set of values has scattering in proportion to the density of states, which in doped crystals missed measurements by more, nearly always falling short, and sometimes had the wrong sign.", "The highest power factor is sought among the dopings of 10¹⁷ to 10²¹ per cm³ that give the coefficient the carriers' own sign, and leave the Fermi level within 0.5 eV of the gap.", "Doping only moves the Fermi level in the static crystal's bands, which is crude at 10²¹ per cm³. Phonon drag and polarons are left out, and whether the crystal can be so doped or so heated isn't calculated.", "The remaining notes are on the crystal's structure and ground state.", "r²SCAN puts Cu's and Ag's filled d levels too high, so such a compound's gap is typically 0.6 to 1.1 eV too narrow, and can close."], "caution": "Some of these results are doubtful; see the notes after them.", "values": {"net_doping_per_cm3": [1e+18, 1e+19, 1e+20, 1e+21], "seebeck_coefficient_microvolt_per_K": {"300 K": [-246, -89, -24, null], "600 K": [-337, -157, -49, null], "900 K": [-393, -206, -73, null]}, "seebeck_coefficient_with_scattering_by_density_of_states_microvolt_per_K": {"300 K": [-196, -54, -5, null], "600 K": [-280, -106, -11, null], "900 K": [-332, -146, -21, null]}, "seebeck_coefficient_by_axis_microvolt_per_K": {"a": {"300 K": [-246, -90, -25, null], "600 K": [-337, -157, -49, null], "900 K": [-394, -206, -73, null]}, "c": {"300 K": [-245, -89, -24, null], "600 K": [-336, -156, -49, null], "900 K": [-392, -205, -73, null]}}, "conductivity_over_relaxation_time_1e18_per_ohm_m_s": {"300 K": [0.19, 1.7, 12, null], "600 K": [0.17, 1.6, 12, null], "900 K": [0.16, 1.5, 11, null]}, "conductivity_over_relaxation_time_by_axis_1e18_per_ohm_m_s": {"a": {"300 K": [0.19, 1.7, 12, null], "600 K": [0.17, 1.6, 12, null], "900 K": [0.16, 1.5, 11, null]}, "c": {"300 K": [0.19, 1.7, 12, null], "600 K": [0.17, 1.6, 12, null], "900 K": [0.16, 1.5, 11, null]}}, "undoped_seebeck_coefficient_microvolt_per_K": {"900 K": -581}, "undoped_seebeck_coefficient_with_scattering_by_density_of_states_microvolt_per_K": {"900 K": -698}, "undoped_seebeck_coefficient_by_axis_microvolt_per_K": {"a": {"900 K": -559}, "c": {"900 K": -626}}, "undoped_conductivity_over_relaxation_time_1e18_per_ohm_m_s": {"900 K": 0.0024}, "undoped_conductivity_over_relaxation_time_by_axis_1e18_per_ohm_m_s": {"a": {"900 K": 0.0024}, "c": {"900 K": 0.0024}}, "undoped_carriers_of_each_sign_per_cm3": {"900 K": 1.4e+16}, "fermi_level_above_the_conduction_band_bottom_eV": {"300 K": [0.0, 0.11, 0.43, null], "600 K": [-0.07, 0.08, 0.42, null], "900 K": [-0.16, 0.04, 0.4, null]}, "conductivity_mass_in_electron_masses": {"300 K": [0.15, 0.16, 0.24, null], "600 K": [0.16, 0.17, 0.24, null], "900 K": [0.18, 0.19, 0.25, null]}, "seebeck_mass_in_electron_masses": {"300 K": [0.14, 0.15, 0.18, null], "600 K": [0.15, 0.15, 0.18, null], "900 K": [0.15, 0.16, 0.18, null]}, "highest_power_factor_over_relaxation_time_1e10_W_per_m_K2_s": {"300 K": 1.5, "600 K": 4.0, "900 K": 7.2}, "doping_at_that_power_factor_per_cm3": {"300 K": 5e+18, "600 K": 1e+19, "900 K": 3e+19}, "seebeck_coefficient_at_that_power_factor_microvolt_per_K": {"300 K": -133, "600 K": -137, "900 K": -137}, "gap_of_these_bands_eV": 1.35}, "structure": {"cell": {"a": 5.981, "c": 10.79}, "sites": [["Ag", "2a", 0, 0, 0], ["Ag", "2c", 0, 0.5, 0.25], ["Zn", "2b", 0, 0, 0.5], ["Si", "2d", 0, 0.5, 0.75], ["Se", "8g", 0.2096, 0.2645, 0.6295]], "relaxed_in": "r²SCAN", "starting_structure": "a calculated one, made by putting other elements into a structure from the Materials Project or the Crystallography Open Database and relaxing it with the learned potential PET-OMat"}, "ground_state": {"method": "r²SCAN", "program": "dft", "energy_above_hull_meV_per_atom": 6, "magnetic_order": "none"}, "notes_on_the_results": {"notes": ["The bands have a gap of 1.35 eV, against a gap of 1.40 eV without spin–orbit coupling.", "Within 0.3 eV of their bottom, the conduction bands have minima at Γ (one valley).", "The undoped values hang on the gap, and the coefficient above all on the assumption that electrons and holes have the same relaxation time. At 900 K they hold only for a perfect crystal, since a real one's defects can outnumber so few carriers. At 900 K the coefficient can be tens of μV/K off, since the sums count no state over 18 kT from the Fermi level. At 300 and 600 K the gap is too wide for the sums to give them.", "A null Seebeck coefficient at one doping is where the Fermi level would lie over 0.5 eV beyond the gap, which wasn't calculated."], "on_the_method": {"known_error": "In our only tests with gaps over 1 eV in r²SCAN, on three oxides and TiCoSb, whose gaps reach 2.2 eV, it fell short of all 14 measured coefficients, typically by a third."}}, "run_times": {"this_property": ["r²SCAN+SOC single point with band energies, 4 runs (8 atoms, 4×4×4 k-mesh): from 13 s (bands at 21 k-points) to 69 s (bands at 253 k-points) on 16 vCPUs (AMD EPYC), summing to 2.3 min.", "BoltzTraP2, band interpolation and Boltzmann transport (8 atoms, 10 bands, 448 irreducible k-points): 17 s on 4 vCPUs (AMD EPYC).", "BoltzTraP2, band interpolation and search for valleys (8 atoms, 10 bands, 448 irreducible k-points): 16 s on 4 vCPUs (AMD EPYC).", "Together these used 39 vCPU-minutes."]}}